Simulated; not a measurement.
{"formula": "KV(HPO3)2", "space_group": "Cmc2_1", "property": "effective masses", "method": {"name": "r²SCAN+U without spin–orbit coupling or phonons, as the bare bands' conductivity masses, averaged over each edge's carriers at 300 K", "program": "The DFT code and BoltzTraP2 26.3.1"}, "notes": ["A carrier's mass is the harmonic mean over directions.", "The distance to the next band is the least at one k-point, among the states within 0.1 eV of the edge.", "A density-of-states mass is that of one band with both spins which would hold as many carriers.", "The moments are held in their order, which a real crystal may have lost at 300 K. Another order, even of nearly the same energy, can halve or double a heavy mass.", "Values are capped at 50 mₑ. A heavier mass is only rough, and the interpolation's noise can make it far too light.", "These masses can depend strongly on the U, and with the same U two codes differed by a quarter in one of our tests. Real carriers in such a crystal may hop as small polarons, which are left out.", "Coordinates of k are in the reciprocal axes of the conventional cell.", "The remaining notes are on the crystal's structure and ground state.", "In our tests on oxides, the gap in r²SCAN with a U missed measured ones by 0.5 eV on average, and was about as often too wide as too narrow.", "r²SCAN+U can choose the wrong magnetic order, or give one to a crystal that really has none.", "With a U, an order of the d orbitals can distort a crystal far more than it really does."], "caution": "Some of these results are doubtful; see the notes after them.", "structure": {"cell": {"a": 5.318, "b": 9.311, "c": 12.186}, "sites": [["K", "4a", 0, 0.1646, 0], ["V", "4a", 0, 0.1683, 0.2954], ["H", "4a", 0, 0.1674, 0.5506], ["H", "4a", 0, 0.4984, 0.7386], ["P", "4a", 0, 0.1661, 0.6649], ["P", "4a", 0, 0.4978, 0.8527], ["O", "4a", 0, 0.0089, 0.6975], ["O", "4a", 0, 0.3472, 0.394], ["O", "8b", 0.2358, 0.4175, 0.8924], ["O", "8b", 0.2383, 0.2463, 0.6983]], "relaxed_in": "r²SCAN+U (U = 1 eV on V)", "starting_structure": "a calculated one from the Materials Cloud three-dimensional crystals database, as copied in the data set Massive Atomic Diversity"}, "values": {"electron_mass_mₑ": 4.2, "electron_masses_by_direction_mₑ": {"along a": 1.4, "along c": "over 50", "along b": "over 50"}, "electron_density_of_states_mass_mₑ": 7.1, "effective_density_of_conduction_states_at_300_K_per_cm3": 4.7e+20, "conduction_bottom_at": "zone-boundary point k = (0, 1, 0)", "distance_to_the_next_conduction_band_of_its_spin_eV": 0.0, "distance_to_the_conduction_bottom_of_the_other_spin_eV": 1.27, "hole_mass_mₑ": 3.4, "hole_masses_by_direction_mₑ": {"along b": 2.1, "along a": 2.6, "along c": "over 50"}, "hole_density_of_states_mass_mₑ": 3.3, "effective_density_of_valence_states_at_300_K_per_cm3": 1.5e+20, "valence_top_at": "zone-boundary point k = (0, 1, 0)", "distance_to_the_next_valence_band_of_its_spin_eV": 0.0, "distance_to_the_valence_top_of_the_other_spin_eV": 1.64}, "ground_state": {"method": "r²SCAN+U", "program": "dft", "energy_above_hull_meV_per_atom": 0, "magnetic_order": "ferromagnetic", "kind_of_order_is_decided_in_this_method": false}, "notes_on_the_results": {"notes": ["Electrons, whose edge lies at the zone-boundary point k = (0, 1, 0): 1.45 mₑ along a, 55 along c and 84 along b, with a harmonic mean of 4.17. Their density-of-states mass, that of one band with both spins which would hold as many carriers as all their valleys do, is 7.09 mₑ. At the edge's own wavevector, the next band of its spin lies 0.05 eV higher. Among the states within 0.1 eV of the edge, that vertical distance falls to zero. The other spin's edge lies about 1.27 eV higher.", "Holes, whose edge lies at the zone-boundary point k = (0, 1, 0): 2.06 mₑ along b, 2.62 along a and 130 along c, with a harmonic mean of 3.43. Their density-of-states mass, that of one band with both spins which would hold as many carriers as all their valleys do, is 3.28 mₑ. At the edge's own wavevector, the next band of its spin lies 0.02 eV lower. Among the states within 0.1 eV of the edge, that vertical distance falls to zero. The other spin's edge lies about 1.64 eV lower.", "The gap of these bands, 1.28 eV, is well under HSE06's, 2.95, but HSE06 can overstate the gaps of such compounds, so either may be the nearer.", "The remaining notes are on the crystal's structure and ground state.", "The crystal's relaxation began in space group P6_3mc with 24 atoms in the primitive cell, and didn't keep that symmetry.", "The magnetic order is undecided, since the lowest states are too close to rank with confidence.", "The gap depends on the order: in r²SCAN+U and on the same k-points, another state, with opposed spins and no net moment, has a gap that is 0.33 eV wider."], "on_the_method": {"known_error": "We have no test on magnets or on bands as narrow as its electrons' and holes', whose masses depend strongly on the functional and the U, and whose real carriers often hop as small polarons."}}, "run_times": {"this_property": ["r²SCAN+U single point with band energies, 4 runs (24 atoms, 144 k-points, spin-polarised): from 37 s (bands at 42 k-points) to 65 s (bands at 320 k-points) on 16 vCPUs (AMD EPYC), summing to 3.7 min.", "BoltzTraP2, band interpolation and Boltzmann transport (24 atoms, 6 bands, 158 irreducible k-points): 5 s on 4 vCPUs (AMD EPYC).", "Together these used 59 vCPU-minutes."]}}